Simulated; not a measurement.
{"film": "amorphous In–Ga–Zn oxide (In:Ga:Zn = 1:2:1)", "defect": "an oxygen vacancy", "method": "Plane-wave PAW DFT in VASP 6.6.1, with the potentials In_d, Ga_d_GW, Zn, O and H, at 450 eV, in a periodic amorphous cell of about 72 metal atoms, made self-consistent at the one k-point (¼, ¼, ¼). Each run begins with a rough one in PBEsol, which in a charged cell gives a BRMIX warning, as it starts from neutral atoms. Every run is a single point at a structure that r²SCAN relaxed in our DFT code, in a cell that a learned potential had quenched. A defect's structure is a minimum from a search about one site. It needn't be the lowest there, nor its charge the stable one. The cell has one defect for about 100 O, and a uniform background cancels any charge. Its O are matched to the perfect film's by the least movement, which also names any vacant site, and a distance from the defect is from the nearest of that site and its H. The O K edge is the absorption of X-rays by one O's 1s electron, in the dipole approximation, as the mean of three polarisations. The cell is made self-consistent, without spin, with a whole 1s electron or half of one taken from that O and from the cell, in the meta-GGA r²SCAN or LAK. With that density held, the empty levels are found at four special k-points. A line's energy is its level, plus the cost in total energy of the whole hole in the same functional, plus one constant for each method, which puts crystalline ZnO's highest peak at 537.6 eV, the median of seven published spectra, which span 1.1 eV. Lines are Gaussians, 1 eV wide at half height, and there are no vibrations or excitations of a second electron. Everything is for 528 to 548 eV. The edge is where the cross-section first reaches 0.25 Mb, the mean energy is weighted by it, and a peak is a maximum that stands out by 3% of the highest. An initial-state shift is the depth of r²SCAN's 1s level with no hole, less the mean in the perfect cell. For that, the levels of the half of the atoms that lie furthest from the defect are aligned with the perfect cell's. The O is the hydroxyl's, or at a vacancy the one within 4 Å whose level the vacancy changes most, up or down. It's compared with the O at the same site of the perfect film. A film's spectrum would be the mean over all its O. The initial-state shifts aren't corrected for the charged defect's periodic images or background. In, Ga and Zn count as bonded to O within 2.65, 2.35 and 2.5 Å, and to H within 2.45, 2.2 and 2.25, and H to O within 1.3.", "film's_making": "The film is modelled by 8 cubic, periodic and stoichiometric cells of 171 atoms, with no surface and no hydrogen of their own. A learned potential cooled each from a melt, at 10 K/ps from 1,900 to 700 K, at no pressure. r²SCAN relaxed the cells to zero pressure, though a cube keeps a shear stress of about 1 GPa, and aged them: it put a vacancy (neutral, and +2) or a proton at each O, or a hydride beside each metal atom, relaxed, undid that and relaxed again, and kept any form that was over 0.04 eV lower with no O–O or metal–metal bond. A wider search can still find lower ones. A sputtered or ALD film isn't made so, and its structure may differ.", "known_errors": "At three sites in r²SCAN with a whole hole, a 3×3×3 mesh in place of the four k-points changed the cross-section by 1% on average, and moved the edge and peaks by at most 0.1 eV, though a faint peak can come or go. No larger cell was tried, and no second code has repeated a spectrum.", "lab_check": "Six measured peaks of crystalline β-Ga₂O₃, In₂O₃ and Mg(OH)₂ were compared with our nearest ones. On the scale that we had fixed beforehand, from the highest peaks of ZnO and MgO, r²SCAN's with a whole hole were 1.0 eV off on average, or 30% of the peaks' spacing, which misses our bar of 15%. That matched different peaks of MgO, so after seeing the spectra we set the scale here on ZnO alone. On it the miss is 0.5 eV (15%) with a whole hole in either functional, which is no fresh test. Half a hole does as well on the oxides, but gives no separate first peak in the hydroxide. The heights weren't checked, and we found no measured spectrum of a film like these or of a defect.", "series": "O K edges: oxygen vacancies in amorphous In–Ga–Zn oxide (In:Ga:Zn = 1:2:1)", "cell": {"name": "cell 6, site 161", "atoms_with_no_defect": "In18 Ga36 Zn18 O99", "side_Å": 13.02, "film's_density_g/cm³": 5.66}, "charge": "+2", "metals_about_the_vacant_site_in_the_perfect_film": "InGaZn", "atoms_within_4_Å_of_the_defect_or_described_below,_by_their_numbers_in_this_cell,_xyz_in_Å": "the vacant site: 0.00 0.00 0.00; Zn 59: -0.30 -0.84 2.22; Ga 32: -2.32 1.29 -0.89; O 79: -0.04 0.90 2.72; In 15: 2.83 -0.26 -0.44; O 80: 2.11 1.33 -1.59; O 96: -0.80 2.10 -1.94; O 72: 1.97 -1.93 -1.29; Ga 18: -0.51 2.40 1.82; O 78: -1.85 2.46 0.50; O 92: 2.65 -0.17 1.66; Ga 37: 0.69 1.36 -2.84; O 142: 0.89 -2.26 2.23; O 102: -2.52 0.05 -2.33; O 85: -2.08 -1.45 2.38; O 143: 0.62 3.43 0.77; O 94: 0.53 -0.34 -3.54; O 74: -3.58 0.36 0.22; Ga 20: 0.96 -2.01 -2.84; O 161: -0.80 -2.43 -2.56", "O": "atom 79", "is": "the most changed O within 4 Å", "neighbours_(and_how_many_O_each_metal_has)": "Ga at 1.81 Å (4 O), Zn at 1.83 Å (3 O), Zn at 1.96 Å (4 O)", "from_the_defect_Å": 2.87, "in_the_perfect_film": "Ga at 1.80 Å (4 O), Zn at 1.90 Å (4 O), Zn at 1.93 Å (4 O)", "moved_from_there_Å": 0.14, "initial-state_shift_in_r²SCAN_eV": 0.32, "of_which_the_change_from_the_perfect_film_eV": 0.69, "absorption_in_the_perfect_film": {"cross-section_in_Mb_at_every_0.5_eV_from_528_eV": {"r²SCAN, whole hole": "0.00 0.00 0.00 0.00 0.00 0.01 0.03 0.10 0.21 0.32 0.43 0.62 0.91 1.17 1.18 0.97 0.76 0.62 0.66 0.84 0.92 0.87 0.76 0.62 0.52 0.50 0.46 0.41 0.38 0.35 0.36 0.37 0.35 0.32 0.30 0.29 0.29 0.31 0.36 0.38 0.40", "r²SCAN, half a hole": "0.00 0.00 0.00 0.00 0.01 0.02 0.07 0.13 0.18 0.23 0.32 0.47 0.67 1.01 1.28 1.20 0.88 0.68 0.77 0.97 1.07 1.08 1.00 0.83 0.75 0.69 0.61 0.54 0.50 0.48 0.48 0.46 0.42 0.36 0.34 0.33 0.34 0.37 0.39 0.41 0.44", "LAK, whole hole": "0.00 0.00 0.00 0.00 0.00 0.01 0.04 0.12 0.23 0.32 0.43 0.66 0.98 1.19 1.17 0.91 0.67 0.58 0.66 0.83 0.89 0.85 0.73 0.57 0.48 0.47 0.42 0.37 0.36 0.34 0.35 0.36 0.34 0.31 0.29 0.28 0.29 0.32 0.36 0.39 0.41"}, "peaks_in_eV_(and_Mb)": {"r²SCAN, whole hole": "534.8 (1.21), 538.0 (0.92)", "r²SCAN, half a hole": "535.1 (1.30), 538.3 (1.08)", "LAK, whole hole": "534.7 (1.22), 538.0 (0.89)"}, "edge_eV": {"r²SCAN, whole hole": 532.17, "r²SCAN, half a hole": 532.67, "LAK, whole hole": 532.12}, "mean_energy_eV": {"r²SCAN, whole hole": 538.58, "r²SCAN, half a hole": 538.95, "LAK, whole hole": 538.51}}, "absorption_with_the_defect": {"cross-section_in_Mb_at_every_0.5_eV_from_528_eV": {"r²SCAN, whole hole": "0.00 0.00 0.00 0.00 0.00 0.00 0.03 0.11 0.24 0.40 0.50 0.59 0.81 1.10 1.26 1.14 0.80 0.62 0.59 0.68 0.83 0.86 0.77 0.63 0.52 0.46 0.46 0.42 0.36 0.33 0.32 0.35 0.38 0.35 0.29 0.27 0.28 0.28 0.30 0.33 0.36", "r²SCAN, half a hole": "0.00 0.00 0.00 0.00 0.00 0.01 0.04 0.12 0.25 0.37 0.42 0.47 0.57 0.78 1.18 1.35 1.11 0.83 0.71 0.83 1.02 1.07 0.98 0.83 0.70 0.66 0.61 0.53 0.46 0.42 0.44 0.47 0.44 0.38 0.33 0.32 0.31 0.32 0.34 0.36 0.37", "LAK, whole hole": "0.00 0.00 0.00 0.00 0.00 0.02 0.10 0.20 0.29 0.40 0.45 0.54 0.82 1.13 1.23 1.07 0.78 0.60 0.58 0.68 0.77 0.79 0.72 0.59 0.50 0.46 0.46 0.40 0.34 0.31 0.32 0.34 0.36 0.32 0.28 0.26 0.26 0.27 0.30 0.34 0.36"}, "peaks_in_eV_(and_Mb)": {"r²SCAN, whole hole": "535.0 (1.27), 538.3 (0.87), 544.0 (0.38)", "r²SCAN, half a hole": "535.4 (1.36), 538.4 (1.07), 543.5 (0.47)", "LAK, whole hole": "534.9 (1.24), 538.4 (0.79), 543.9 (0.36)"}, "edge_eV": {"r²SCAN, whole hole": 532.04, "r²SCAN, half a hole": 531.99, "LAK, whole hole": 531.8}, "mean_energy_eV": {"r²SCAN, whole hole": 538.43, "r²SCAN, half a hole": 538.8, "LAK, whole hole": 538.33}}, "change_from_the_perfect_film_eV": {"edge": {"r²SCAN, whole hole": -0.13, "r²SCAN, half a hole": -0.68, "LAK, whole hole": -0.31}, "mean energy": {"r²SCAN, whole hole": -0.15, "r²SCAN, half a hole": -0.15, "LAK, whole hole": -0.18}}, "run_times": ["r²SCAN ground state, with core levels and field gradients, in VASP, 2 runs (170 to 171 atoms): 1,027 to 1,251 s each on 16 vCPUs (AMD EPYC, Intel Xeon).", "r²SCAN single point with a core hole, and its absorption at that density, in VASP, 2 runs (170 to 171 atoms): 1,838 to 2,267 s each on 16 vCPUs (Intel Xeon).", "r²SCAN single point with half a core hole, and its absorption at that density, in VASP, 2 runs (170 to 171 atoms): 1,728 to 2,246 s each on 16 vCPUs (Intel Xeon).", "LAK single point with a core hole, and its absorption at that density, in VASP, 2 runs (170 to 171 atoms): 2,493 to 2,712 s each on 16 vCPUs (AMD EPYC, Intel Xeon).", "LAK ground state, with core levels and field gradients, in VASP, 2 runs (170 to 171 atoms): 748 to 949 s each on 16 vCPUs (AMD EPYC, Intel Xeon)."]}